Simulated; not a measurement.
{"formula": "NaSrYBr6", "space_group": "P-31c", "property": "relaxed structure and formation energy", "method": {"name": "r²SCAN+rVV10", "program": "dft"}, "notes": ["A learned potential took the relaxation's first steps, and DFT finished it. No distortion of lower symmetry was looked for, except any that an order of spins or orbitals brings, so the crystal may be unstable against one.", "The hull is built from a list of measured and predicted phases of these elements, in the same method. Most of those were relaxed by a learned potential and then loosely by DFT, which in a few left the potential's cell as it was.", "In our tests the cohesive energies of 22 transition metals missed by 0.4 eV per atom on average, and a compound carries its elements' errors in proportion.", "Our list of phases has no other structure of this formula, so none was compared.", "The gap of a halide in r²SCAN+rVV10 is typically 25 to 35% too narrow, by our tests."], "values": {"formation_energy_eV_per_atom": -2.132, "energy_above_hull_meV_per_atom": 23, "cohesive_energy_eV_per_atom": 3.94, "band_gap_eV": 4.49, "gap_is_direct": false, "least_direct_gap_eV": 4.63, "density_g_per_cm3": 3.76, "volume_Å3_per_atom": 33.35, "magnetic_order": "none", "dimensions_of_bonding": 3, "is_polar": false, "nearest_neighbours_Å": {"Y–Br": 2.8, "Na–Br": 2.99, "Sr–Br": 3.03}, "neighbours": {"Na": "6 Br at 2.99 Å [NaBr₆ octahedron, angles 85 to 95°]", "Sr": "6 Br at 3.03 Å [SrBr₆ octahedron, angles 81 to 95°]", "Y": "6 Br at 2.80 Å [YBr₆ octahedron]", "Br": "1 Y at 2.80 Å, 1 Na at 2.99 Å and 1 Sr at 3.03 Å"}, "lowest_mixture_of_other_formulas": [{"formula": "YBr3", "space_group": "C2/m", "share_of_atoms": 0.444, "formation_energy_eV_per_atom": -2.13, "structure_is_from": "the Materials Project"}, {"formula": "SrBr2", "space_group": "P4/n", "share_of_atoms": 0.333, "formation_energy_eV_per_atom": -2.424, "structure_is_from": "the Materials Project"}, {"formula": "NaBr", "space_group": "Fm-3m", "share_of_atoms": 0.222, "formation_energy_eV_per_atom": -1.8, "structure_is_from": "the Materials Project"}], "energy_above_that_mixture_meV_per_atom": 23}, "structure": {"cell": {"a": 7.405, "c": 12.643}, "sites": [["Na", "2b", 0, 0, 0], ["Sr", "2c", "1/3", "2/3", 0.25], ["Y", "2d", "2/3", "1/3", 0.25], ["Br", "12i", 0.0247, 0.3557, 0.6235]], "relaxed_in": "r²SCAN+rVV10", "before_relaxation": {"source": "a calculated one from the Alexandria database", "space_group": "P-31c", "cell": {"a": 7.545, "c": 13.159}, "sites": [["Na", "2b", 0, 0, 0], ["Sr", "2c", "1/3", "2/3", 0.25], ["Y", "2d", "2/3", "1/3", 0.25], ["Br", "12i", 0.0254, 0.3606, 0.6275]]}}, "notes_on_the_results": {"notes": ["Through its 6 Br, Na shares corners with 6 Sr and 6 Y. Through its 6 Br, Sr shares edges with 3 Y, and corners with 6 Na. Through its 6 Br, Y shares edges with 3 Sr, and corners with 6 Na.", "The formation energy is relative to bcc Na, fcc Sr (ferromagnetic in r²SCAN+rVV10, unlike the real metal; the moments lower that metal by about 8 meV per Sr atom), hcp Y (ferromagnetic in r²SCAN+rVV10, unlike the real metal; the moments lower that metal by about 40 meV per Y atom) and solid Br₂.", "No moments survive from a start with parallel spins.", "The band gap is indirect, from Γ to M. The least direct gap lies at M."], "on_the_method": {"known_error": "On compounds with a large volume per atom in our tests, it missed measured formation enthalpies by 0.06 eV per atom and volumes by 1.7% on average. Its competing phases and elements may have used any of our builds. Put on one zero, their energies agreed within 0.13 meV per atom in nine of ten, but about one magnetic run in fifty ended in another state."}}, "run_times": {"relaxation_and_ground_state": ["The learned potential PET-MAD, first guess at the structure, which DFT may not use (18 atoms): 11 s on 4 vCPUs (AMD EPYC).", "r²SCAN+rVV10 single point (18 atoms, 18 k-points, spin-polarised): 20 s on 4 vCPUs (Intel Xeon).", "r²SCAN+rVV10 single point (18 atoms, 75 k-points): 8 s on 16 vCPUs (Intel Xeon).", "r²SCAN+rVV10 relaxation (18 atoms, 18 k-points, 5 steps): 9 s on 16 vCPUs (Intel Xeon).", "r²SCAN+rVV10 single point with band energies (18 atoms, 18 k-points, bands at 25 k-points): 5 s on 16 vCPUs (AMD EPYC).", "r²SCAN+rVV10 single point with band energies (18 atoms, 18 k-points, bands at 9 k-points): 12 s on 4 vCPUs (AMD EPYC).", "Together these used 8.7 vCPU-minutes."]}}